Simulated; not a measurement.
{"formula": "Sc2InGe2", "space_group": "P4/mbm", "property": "electric field gradients and quadrupole couplings", "method": {"name": "r²SCAN", "program": "dft", "known_error": "In our tests on 74 crystals, 83 quadrupole couplings of various elements lay typically 10% from the measured ones, and within 25% four times in five, though small ones can be far off."}, "notes": ["The gradients are for atoms at rest. Vzz is the tensor's principal value of largest size. A coupling is the size of eQVzz/h, for the isotope's tabulated quadrupole moment Q (Stone, IAEA, INDC(NDS)-0833, 2021).", "Spin–orbit coupling is left out, which can move the gradients at and beside In. In our tests it moved some heavy elements' by next to nothing, and Bi's in Bi₂Se₃ by over half."], "caution": "Some of these results are doubtful; see the notes after them.", "structure": {"cell": {"a": 7.075, "c": 3.946}, "sites": [["Sc", "4g", 0.1764, 0.6764, 0], ["In", "2b", 0, 0, 0.5], ["Ge", "4h", 0.3759, 0.8759, 0.5]], "relaxed_in": "r²SCAN", "starting_structure": "a calculated one from the Alexandria database"}, "values": {"sites": {"Sc": {"Vzz_1e21_V_per_m2": 2.31, "asymmetry": 0.06, "isotope": "45Sc", "quadrupole_coupling_size_MHz": 12.3, "highest_NQR_line_MHz": 2.63}, "In": {"Vzz_1e21_V_per_m2": -5.11, "asymmetry": 0.0, "Vzz_axis": "along c", "isotope": "115In", "quadrupole_coupling_size_MHz": 95.4, "highest_NQR_line_MHz": 15.9}, "Ge": {"Vzz_1e21_V_per_m2": -11.0, "asymmetry": 0.18, "isotope": "73Ge", "quadrupole_coupling_size_MHz": 52.1, "highest_NQR_line_MHz": 8.66}}}, "ground_state": {"method": "r²SCAN", "program": "dft", "energy_above_hull_meV_per_atom": 70, "magnetic_order": "none"}, "notes_on_the_results": {"notes": ["By Löwdin's projections, In's p orbital along the axis of Vzz holds 0.90 electrons, and the two across it 0.67 each on average. These counts move charge from anions to cations, so they compare only between sites with like neighbours, and to about 0.03 electron. In our tests such counts followed large changes of a gradient, but not always those of about 10%.", "At Sc and Ge, a coarser mesh of k-points may change the gradient by up to a quarter, or by 0.04 × 10²¹ V/m² where it is small."]}, "run_times": {"this_property": ["r²SCAN single point with electric field gradients, 2 runs (10 atoms): 6 s (980 k-points) and 25 s (1,920 k-points) on 16 vCPUs.", "r²SCAN single point (10 atoms, 448 k-points): 40 s on 4 vCPUs (Intel Xeon).", "Together these used 11 vCPU-minutes."]}}